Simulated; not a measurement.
{"formula": "KNaCa2Br6", "space_group": "R3", "property": "spin–orbit splittings at the band edges", "method": {"name": "r²SCAN with spin–orbit coupling", "program": "dft", "known_error": "In our tests on 11 semiconductors with no atom heavier than tellurium, r²SCAN's split-off energies were typically 5% under the measured ones (in Carrier and Wei, arXiv:cond-mat/0403409), while its gaps are usually too narrow, and its spin splittings have had only one test against measurement (Sakano et al., arXiv:1205.3005)."}, "notes": ["The bands, and so the gap, were made self-consistent with spin–orbit coupling, with no atom moved.", "The remaining notes are on the crystal's structure and ground state.", "The gap of a halide in r²SCAN+rVV10 is typically 25 to 35% too narrow, by our tests."], "caution": "Some of these results are doubtful; see the notes after them.", "structure": {"cell": {"a": 7.554, "c": 19.697}, "sites": [["K", "3a", 0, 0, 0], ["Na", "3a", 0, 0, 0.4849], ["Ca", "3a", 0, 0, 0.2842], ["Ca", "3a", 0, 0, 0.7904], ["Br", "9b", 0.0111, 0.3676, 0.5441], ["Br", "9b", 0.0152, 0.6084, 0.0459]], "relaxed_in": "r²SCAN+rVV10", "starting_structure": "a calculated one from the Alexandria database"}, "values": {"r²SCAN_gap_without_the_coupling_eV": 5.35, "r²SCAN_gap_with_the_coupling_eV": 5.22, "valence_top_at": "Γ", "conduction_bottom_at": "Γ", "valence_spin_splitting_meV": 0, "valence_spin_splitting_coefficient_α_eV_Å": "under 0.05", "conduction_spin_splitting_meV": 0, "conduction_spin_splitting_coefficient_α_eV_Å": "under 0.05"}, "ground_state": {"method": "r²SCAN+rVV10", "program": "dft", "energy_above_hull_meV_per_atom": 31, "magnetic_order": "none"}, "notes_on_the_results": {"notes": ["Without the coupling, the valence edge at Γ has three levels within 60 meV. With it, the second pair of levels there lies 52 meV lower than the first, and the third 262 meV lower. The closest fit to one threefold level has a split-off energy of 231 meV. That doesn't count as a value, since without the coupling another level lies only 181 meV beyond them, and may be among those pairs.", "Without the coupling, the conduction edge isn't a threefold level that lies clear of the other bands, so it gets no split-off energy.", "Spins at the valence edge: the band's two branches lie within 1 meV of each other. Near Γ they have no splitting that is linear in k, or one with a coefficient under 0.05 eV Å. The fit gives about 0.028, which is too small to be resolved here.", "Spins at the conduction edge: the band's two branches lie within 1 meV of each other. Near Γ they have no splitting that is linear in k, or one with a coefficient under 0.05 eV Å."]}, "run_times": {"this_property": ["r²SCAN single point, 2 runs (10 atoms): 7 s (3×3×3 k-mesh) and 18 s (5×5×5 k-mesh) on 4 vCPUs (Intel Xeon).", "r²SCAN single point with band energies, 2 runs (10 atoms, 3×3×3 k-mesh): 5 s (bands at 3 k-points) and 18 s (bands at 50 k-points) on 4 vCPUs (Intel Xeon).", "r²SCAN+SOC single point with band energies (10 atoms, 3×3×3 k-mesh, with a search for the band edges over many further k-points): 39 s on 16 vCPUs (Intel Xeon).", "Together these used 14 vCPU-minutes."]}}